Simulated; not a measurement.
{"formula": "Li3Y3TiTe8", "space_group": "R-3m", "property": "relaxed structure and formation energy", "method": {"name": "r²SCAN+rVV10", "program": "dft"}, "notes": ["A learned potential took the relaxation's first steps, and DFT finished it. No distortion of lower symmetry was looked for, except any that an order of spins or orbitals brings, so the crystal may be unstable against one.", "The values with spin–orbit coupling rest on a further run, with no atom moved. All the others leave it out.", "The hull is built from a list of measured and predicted phases of these elements, in the same method. Most of those were relaxed by a learned potential and then loosely by DFT, which in a few left the potential's cell as it was.", "In our tests the cohesive energies of 22 transition metals missed by 0.4 eV per atom on average, and a compound carries its elements' errors in proportion.", "A label such as Te1 counts that element's sites, in the structure's order.", "The formation energy is relative to bcc Li, hcp Y (ferromagnetic in r²SCAN+rVV10, unlike the real metal; the moments lower that metal by about 40 meV per Y atom), ω-Ti (lower in r²SCAN+rVV10 than its usual form) and trigonal Te.", "Our list of phases has no other structure of this formula, so none was compared.", "Its two gaps alone don't show whether spin–orbit coupling has inverted the bands.", "With spin–orbit coupling a gap in r²SCAN+rVV10 is usually too narrow, unless the bands are inverted, so it needn't be nearer the real one than the gap without."], "caution": "Some of these results are doubtful; see the notes after them.", "structure": {"cell": {"a": 8.497, "c": 20.983}, "sites": [["Li", "9d", 0.5, 0, 0.5], ["Y", "9e", 0.5, 0, 0], ["Ti", "3a", 0, 0, 0], ["Te", "6c", 0, 0, 0.2469], ["Te", "18h", 0.1554, 0.8446, 0.081]], "relaxed_in": "r²SCAN+rVV10", "before_relaxation": {"source": "a calculated one from the Alexandria database", "space_group": "R-3m", "cell": {"a": 8.53, "c": 21.239}, "sites": [["Li", "9d", 0.5, 0, 0.5], ["Y", "9e", 0.5, 0, 0], ["Ti", "3a", 0, 0, 0], ["Te", "6c", 0, 0, 0.2468], ["Te", "18h", 0.1548, 0.8452, 0.0805]]}}, "values": {"formation_energy_eV_per_atom": -1.348, "energy_above_hull_meV_per_atom": 44, "cohesive_energy_eV_per_atom": 4.2, "band_gap_eV": 0.49, "gap_is_direct": true, "least_direct_gap_eV": 0.49, "density_g_per_cm3": 5.15, "volume_Å3_per_atom": 29.15, "magnetic_order": "none", "formation_energy_with_spin_orbit_eV_per_atom": -1.34, "band_gap_with_spin_orbit_eV": 0.2, "least_direct_gap_with_spin_orbit_eV": 0.2, "dimensions_of_bonding": 3, "is_polar": false, "nearest_neighbours_Å": {"Ti–Te": 2.85, "Li–Te": 2.98, "Y–Te": 3.05}, "neighbours": {"Li": "6 Te at 2.98 Å [LiTe₆ octahedron, angles 83 to 97°]", "Y": "6 Te (2 at 3.05 and 4 at 3.06 Å) [YTe₆ octahedron, angles 84 to 96°]", "Ti": "6 Te at 2.85 Å [TiTe₆ octahedron]", "Te1": "3 Li at 2.98 Å and 3 Y at 3.05 Å", "Te2": "1 Ti at 2.85 Å, 2 Li at 2.98 Å and 2 Y at 3.06 Å"}, "lowest_mixture_of_other_formulas": [{"formula": "LiYTe2", "space_group": "R-3m", "share_of_atoms": 0.8, "formation_energy_eV_per_atom": -1.532, "structure_is_by_analogy": true}, {"formula": "TiTe2", "space_group": "P-3m1", "share_of_atoms": 0.2, "formation_energy_eV_per_atom": -0.83, "structure_is_from": "the Materials Project"}], "energy_above_that_mixture_meV_per_atom": 44}, "notes_on_the_results": {"notes": ["With a gap as narrow as this crystal's, r²SCAN+rVV10 can put the wrong valley lowest, as it does in Ge.", "Through its 6 Te, Li shares edges with 4 Li, 4 Y and 2 Ti, and corners with 6 Y. Through its 6 Te, Y shares edges with 4 Li, 4 Y and 2 Ti, and corners with 6 Li. Through its 6 Te, Ti shares edges with 6 Li and 6 Y.", "No moments survive from a start with parallel spins.", "The band gap is direct, at Γ.", "In r²SCAN+rVV10, a gap as narrow as this crystal's is often half the real one, or less."], "on_the_method": {"known_error": "On compounds with a large volume per atom in our tests, it missed measured formation enthalpies by 0.06 eV per atom and volumes by 1.7% on average. Its competing phases and elements may have used any of our builds. Put on one zero, their energies agreed within 0.13 meV per atom in nine of ten, but about one magnetic run in fifty ended in another state."}}, "run_times": {"relaxation_and_ground_state": ["The learned potential PET-MAD, first guess at the structure, which DFT may not use (15 atoms): 10 s on 4 vCPUs (Intel Xeon).", "r²SCAN+rVV10 single point, 3 runs (15 atoms): from 11 s (3×3×3 k-mesh) to 23 s (3×3×3 k-mesh, spin-polarised) on 4 vCPUs (Intel Xeon), summing to 56 s.", "r²SCAN+rVV10 single point (15 atoms, 128 k-points): 8 s on 16 vCPUs (Intel Xeon).", "r²SCAN+rVV10 relaxation (15 atoms, 50 k-points, 5 steps): 10 s on 16 vCPUs (Intel Xeon).", "r²SCAN+rVV10 single point with band energies (15 atoms, 4×4×4 k-mesh, bands at 50 k-points): 17 s on 16 vCPUs (Intel Xeon).", "r²SCAN+rVV10 single point with band energies (15 atoms, 4×4×4 k-mesh, bands at 3 k-points): 17 s on 4 vCPUs (Intel Xeon).", "r²SCAN+rVV10+SOC single point with band energies, 2 runs (15 atoms, 3×3×3 k-mesh): 10 s (bands at 8 k-points) and 27 s (with a search for the band edges over many further k-points) on 16 vCPUs (Intel Xeon).", "Together these used 25 vCPU-minutes."]}}